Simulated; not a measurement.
{"material": "amorphous Ge₄₁Te₅₉", "family": "selector and phase-change alloys", "design": {"base": "Ge", "second": "Te", "second_percent": 59, "third": null, "third_percent": 0, "fourth": null, "fourth_percent": 0}, "nominal_atomic_percent": {"Ge": 41.0, "Te": 59.0}, "method": "One cell of this glass, which learned potentials quenched from the melt and DFT then relaxed. One cell's values scatter about the glass's. The melts were cooled under a load, which was chosen to bring six trial glasses near their measured densities. So fast a quench leaves more disorder than a real glass has, and the composition may really crystallise or unmix. VASP then calculated the cells in r²SCAN+rVV10 at one k-point, without spin. A cell counts as relaxed if no force is over 0.15 eV/Å. A learned potential proposes how the ions follow a strain or a field, and directions in which it slides are pinned. That can leave one cell's modulus a fifth too high. The moduli are Voigt's averages, an upper bound. Neighbours are counted within 0.4 Å of the sum of their covalent radii but not across four-membered rings, and their means are over the atoms. The mean bond length averages each kind of bond's median. The formation energy is from the elements' crystals and molecules, whose runs had their own cutoff and k-meshes, with no correction. The electrons' responses are plain r²SCAN's. The spectrum is of independent electrons on a finer mesh, with the empty bands raised by HSE06's shift. Tauc's line is fitted where α is 100,000 to 400,000 per cm. The index is at 1550 nm, from that spectrum alone. The index leaves out the defects' absorption, below the Tauc gap or under 0.25 eV in r²SCAN. A nearly gapless cell's index can be a fifth from the others'.", "check_against_measurements": {"summary": "Against measurements on chalcogenide films and glasses, this method's mean error, and its root-mean-square error in a change, were: density 3% low and 4% (32 cases, and 1 with no value); Young's modulus 14% low and 20% (32 cases); index 7% high and 11% (18 cases); dielectric constant κ 4% high and 24% (8 cases, and 2 with no value); Tauc gap 22% low and 29% (27 cases). Over amorphous materials of all sorts, they were 1% high and 2% for 50 bond lengths, and 1% high and 13% for 53 coordination numbers. Between like materials the Tauc gap did no better than predicting no change. There were too few cases to judge dielectric constant κ. No formation energy or thermal conductivity was compared.", "properties": {"density": {"bar": "met", "least_change_taken_as_resolved": "10%"}, "Young's modulus": {"bar": "missed, with an error in a change of 20%, against a bar of 13% and 44% for predicting no change", "least_change_taken_as_resolved": "22%"}, "refractive index": {"bar": "missed, with an error in a change of 11%, against a bar of 3.5% and 22% for predicting no change", "least_change_taken_as_resolved": "13%"}, "mean bond length": {"bar": "missed, with an error in a change of 2.7% among films, against a bar of 2% and 22% for predicting no change", "least_change_taken_as_resolved": "4%"}, "mean coordination number": {"bar": "missed, with an error in a change of 13% (15% among films), against a bar of 10% and 69% for predicting no change", "least_change_taken_as_resolved": "17%"}}, "failed": {"Tauc gap, between like materials": "an error in a change of 29%, against a bar of 9% and 24% for predicting no change"}}, "atoms_in_the_cell": {"Ge": 41, "Te": 59}, "density_g_per_cm3": 5.53, "youngs_modulus_gpa": 27.387, "mean_coordination": 2.82, "mean_bond_length_angstrom": 2.704, "formation_energy_ev_per_atom": 0.055, "refractive_index": 4.851, "tauc_gap_ev": 0.386, "bulk_modulus_gpa": 21.323, "shear_modulus_gpa": 10.649, "electronic_dielectric_constant": 17.704, "hse06_gap_between_levels_at_gamma_ev": 0.638, "failures": [], "structure_from_the_learned_potential": {"cubic_cell_side_angstrom": 14.603, "positions_angstrom": {"Ge": [[11.005, 3.259, 10.698], [1.367, 11.583, 8.312], [6.724, 14.173, 6.992], [14.322, 5.415, 9.471], [2.447, 11.82, 0.398], [8.76, 6.108, 4.455], [0.745, 7.899, 14.59], [10.999, 8.649, 5.981], [7.967, 8.922, 11.983], [11.58, 7.517, 8.333], [7.355, 7.892, 8.733], [7.217, 9.104, 3.131], [4.206, 9.778, 10.802], [10.389, 12.744, 4.62], [3.309, 11.553, 2.922], [10.594, 1.936, 3.544], [4.133, 3.164, 7.838], [2.004, 7.825, 4.52], [7.155, 14.468, 3.4], [10.228, 5.671, 11.098], [9.825, 0.645, 14.133], [13.697, 10.131, 4.068], [11.655, 9.651, 12.233], [1.912, 4.421, 0.511], [7.217, 11.549, 0.446], [5.067, 5.795, 3.297], [1.147, 1.182, 7.436], [13.097, 3.121, 14.165], [5.441, 3.893, 14.218], [0.809, 10.456, 11.801], [8.888, 12.578, 10.958], [12.621, 13.122, 11.19], [13.416, 14.143, 5.57], [9.512, 1.391, 9.813], [2.882, 0.928, 13.816], [12.074, 3.618, 6.848], [2.663, 0.083, 5.902], [11.378, 0.584, 1.588], [9.359, 3.136, 0.135], [2.217, 5.817, 10.133], [5.482, 6.873, 6.995]], "Te": [[10.286, 0.558, 5.755], [4.6, 8.322, 4.835], [5.797, 10.206, 8.394], [8.009, 2.035, 7.682], [7.841, 0.486, 11.571], [13.324, 9.676, 14.579], [10.808, 12.208, 13.061], [3.757, 12.623, 7.038], [3.925, 6.01, 0.016], [14.35, 13.819, 8.279], [9.558, 8.276, 13.985], [11.686, 11.246, 6.338], [14.603, 12.49, 13.871], [2.227, 2.363, 9.459], [4.463, 1.902, 5.487], [13.407, 2.925, 9.649], [7.38, 6.658, 2.079], [12.723, 6.745, 11.115], [1.641, 5.224, 4.36], [10.812, 13.837, 9.099], [11.698, 4.207, 4.126], [9.261, 10.19, 1.504], [13.188, 10.737, 10.004], [7.744, 4.584, 13.242], [4.549, 13.991, 3.13], [1.984, 8.508, 9.754], [2.826, 9.565, 13.618], [12.04, 12.886, 2.599], [11.945, 8.096, 3.591], [13.494, 5.964, 7.001], [14.204, 2.288, 5.623], [13.796, 1.565, 1.515], [1.094, 13.675, 4.113], [4.382, 2.433, 12.346], [1.251, 9.116, 2.382], [3.096, 5.608, 7.492], [4.188, 13.32, 13.758], [6.261, 3.539, 9.329], [6.729, 11.219, 12.447], [6.165, 7.226, 11.228], [7.948, 12.005, 4.169], [11.322, 4.925, 0.089], [7.972, 12.021, 8.254], [0.578, 4.101, 12.915], [6.496, 4.859, 5.54], [11.879, 1.48, 12.521], [0.7, 0.401, 12.583], [0.597, 9.211, 6.176], [8.353, 8.578, 5.741], [0.108, 5.419, 2.086], [8.466, 3.312, 2.663], [2.575, 12.147, 10.667], [4.956, 14.262, 8.98], [7.448, 14.129, 0.733], [2.667, 2.123, 1.624], [9.617, 9.373, 10.03], [5.602, 2.779, 1.999], [5.216, 10.144, 1.431], [9.726, 5.551, 8.406]]}}, "structure_relaxed_by_dft": {"cubic_cell_side_angstrom": 14.667, "positions_angstrom": {"Ge": [[11.026, 3.171, 10.795], [1.668, 11.426, 8.026], [6.111, 14.119, 7.531], [14.474, 5.252, 9.668], [2.496, 11.875, 0.283], [8.702, 6.307, 4.598], [0.44, 8.013, 14.656], [10.997, 8.557, 5.956], [7.951, 8.9, 12.129], [11.885, 7.576, 8.313], [7.497, 7.851, 8.711], [6.887, 9.295, 3.119], [4.332, 9.633, 10.863], [10.414, 12.779, 4.645], [3.316, 11.448, 2.77], [10.605, 2.089, 3.815], [4.273, 3.003, 7.843], [1.868, 7.89, 4.493], [7.316, 0.007, 3.044], [10.359, 5.712, 11.081], [9.957, 1.298, 0.118], [13.453, 10.168, 3.985], [11.58, 9.729, 12.554], [1.824, 4.497, 0.55], [6.653, 11.711, 0.456], [4.981, 5.944, 3.446], [1.318, 0.898, 7.323], [13.14, 3.09, 14.292], [5.449, 4.155, 14.337], [0.93, 11.201, 11.792], [8.969, 12.305, 10.779], [12.646, 13.165, 11.212], [13.614, 14.236, 5.362], [9.622, 1.282, 9.755], [3.046, 1.02, 13.827], [12.237, 3.586, 7.04], [2.844, 14.575, 5.696], [11.515, 0.76, 1.947], [9.392, 3.675, 0.419], [2.39, 5.739, 10.238], [5.339, 6.846, 7.188]], "Te": [[10.375, 0.517, 5.892], [4.417, 8.374, 5.037], [5.756, 10.034, 8.403], [8.151, 2.009, 7.666], [7.893, 0.251, 11.52], [13.227, 9.919, 0.135], [10.806, 12.306, 13.037], [3.915, 12.406, 6.665], [3.784, 6.173, 0.091], [14.528, 13.556, 7.989], [9.522, 8.414, 14.211], [11.715, 11.198, 6.315], [0.057, 12.795, 13.819], [2.543, 1.798, 9.42], [4.575, 1.881, 5.454], [13.465, 2.753, 9.869], [7.313, 6.822, 2.199], [12.876, 6.694, 11.19], [1.669, 5.251, 4.312], [10.88, 13.721, 9.038], [11.862, 4.25, 4.328], [8.893, 10.439, 1.492], [13.494, 10.638, 10.329], [7.787, 4.907, 13.394], [4.778, 13.885, 2.829], [2.186, 8.34, 9.606], [2.423, 9.649, 13.361], [11.915, 12.923, 2.487], [11.72, 8.114, 3.465], [13.745, 5.886, 7.165], [14.425, 2.276, 5.737], [13.972, 1.441, 1.505], [1.177, 13.821, 3.82], [4.648, 2.55, 12.439], [1.133, 9.252, 2.348], [3.063, 5.343, 7.585], [4.242, 13.392, 13.65], [6.422, 3.677, 9.217], [6.743, 11.215, 12.443], [6.146, 7.182, 11.388], [7.927, 12.228, 4.091], [11.543, 5.134, 0.103], [7.747, 11.979, 8.093], [0.544, 4.059, 12.98], [6.481, 4.982, 5.621], [11.696, 1.369, 12.78], [0.814, 0.547, 12.56], [0.292, 9.222, 6.093], [8.319, 8.741, 5.892], [14.64, 5.421, 2.151], [8.476, 3.499, 2.906], [2.86, 12.245, 10.375], [5.479, 14.603, 10.157], [7.95, 14.331, 0.392], [2.755, 2.192, 1.619], [9.62, 9.274, 10.117], [5.583, 2.927, 1.999], [4.87, 9.736, 1.197], [9.993, 5.618, 8.369]]}}, "run_times": ["melt and quench on a learned NEP in LAMMPS, and an anneal on PET-MAD-S 1.6, 6 runs (100 atoms): 1,029 to 1,489 s each on 4 vCPUs (AMD EPYC).", "r²SCAN+rVV10 relaxation in VASP, 5 runs (100 atoms): 427 to 947 s each on 16 vCPUs (AMD EPYC).", "r²SCAN response to a field in VASP, 2 runs (100 atoms): 2,420 to 4,039 s each on 16 vCPUs (AMD EPYC, Intel Xeon).", "r²SCAN+rVV10 force constants in VASP, 2 runs (100 atoms): 514 to 825 s each on 16 vCPUs (AMD EPYC).", "r²SCAN+rVV10 elastic constants in VASP, 5 runs (100 atoms): 837 to 1,385 s each on 16 vCPUs (AMD EPYC, Intel Xeon).", "HSE06 levels in VASP, 3 runs (100 atoms): 156 to 191 s each on 16 vCPUs (AMD EPYC, Intel Xeon).", "r²SCAN optical spectrum in VASP, 3 runs (100 atoms): 464 to 550 s each on 16 vCPUs (AMD EPYC, Intel Xeon).", "r²SCAN response to a field in VASP, with no result: 56 s on 16 vCPUs (Intel Xeon)."]}